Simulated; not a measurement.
{"formula": "NiV2O6", "space_group": "P-31m", "property": "dielectric response", "method": {"name": "r²SCAN+U (U = 2.4 eV on Ni and 1 eV on V) finite displacements for the vibrations and the Born charges, by forces and Berry phases, and HSE06 perturbation theory for the electronic permittivity, at 0 K, in its magnetic order", "program": "dft", "known_error": "In our tests of this method on magnetic insulators in which HSE06 gave a value, most of them with a U, the electronic permittivity was typically 5% from the measured one (12 crystals, whose mean errors reached 10%), and the static one typically 7% (15, many measured at room temperature, whose mean errors reached 21%)."}, "notes": ["Perturbation theory here doesn't take r²SCAN with spin, so the electronic permittivity is HSE06's, on the same structure.", "The indices and the reflectance, at normal incidence, hold well below the gap and above the vibrations, and the polarisability is by Clausius and Mossotti's relation. A single permittivity is a mean over directions, and the single index and the reflectance follow from the mean electronic permittivity. The principal indices are listed lowest first, and the birefringence is their spread.", "Tensors have x along a and y in the plane of a and b, and a Born tensor is that of the atom at its site's listed position, with a row for each direction of the field.", "The listed frequencies are harmonic, at Γ and transverse, with each degenerate set given once, and a negative one is imaginary. Stability away from Γ wasn't calculated.", "The remaining notes are on the crystal's structure and ground state.", "In our tests on oxides of divalent Mn or Ni, the gap in r²SCAN with a U was mostly too narrow, by up to 1.8 eV.", "r²SCAN+U can choose the wrong magnetic order, or give one to a crystal that really has none."], "caution": "The crystal's structure or ground state is in some doubt; see the notes after the results.", "structure": {"cell": {"a": 4.826, "c": 4.372}, "sites": [["Ni", "1a", 0, 0, 0], ["V", "2d", "1/3", "2/3", 0.5], ["O", "6k", 0.3536, 0, 0.2678]], "relaxed_in": "r²SCAN+U (U = 2.4 eV on Ni and 1 eV on V)", "starting_structure": "a calculated one from the Open Quantum Materials Database"}, "values": {"static_permittivity": null, "electronic_permittivity": 7.85, "ionic_permittivity": null, "refractive_index": 2.8, "principal_refractive_indices": [2.334, 3.009, 3.009], "birefringence": 0.676, "reflectance_below_the_gap": 0.225, "electronic_polarisability_Å3_per_formula_unit": 14.6, "static_permittivity_tensor": null, "electronic_permittivity_tensor": [[9.06, 0, 0], [0, 9.06, 0], [0, 0, 5.45]], "born_charges_e": [{"site": "Ni", "mean": 2.61, "tensor": [[2.37, 0, 0], [0, 2.37, 0], [0, 0, 3.09]]}, {"site": "V", "mean": 7.8, "tensor": [[9.9, 0, 0], [0, 9.9, 0], [0, 0, 3.6]]}, {"site": "O", "mean": -3.04, "tensor": [[-2.08, 0, -0.8], [0, -5.31, 0], [-0.83, 0, -1.72]]}], "infrared_active_frequencies_cm-1": [-260, 214, 232, 334, 442, 552, 584], "permittivity_that_each_adds": null, "other_optical_frequencies_cm-1": [-306, 283, 392, 420, 440, 490, 639, 715, 715], "highest_polar_longitudinal_frequency_cm-1": 776}, "ground_state": {"method": "r²SCAN+U", "program": "dft", "energy_above_hull_meV_per_atom": 90, "magnetic_order": "antiferromagnetic"}, "notes_on_the_results": {"notes": ["The static permittivity is too unsure to count as a result. A vibration at Γ is imaginary, at 306i cm⁻¹, so in r²SCAN+U the crystal would distort, unless zero-point motion or heat holds it. The ions' response holds only at a minimum. Moving the atoms along the vibration at 306i cm⁻¹ would lower the space group to P-3. From the electrons and the real vibrations alone, the static permittivity would be 12.9 in the plane of a and b and 11.9 along c, with a mean of 12.6. That leaves out a polar vibration that came out imaginary or at zero, so a real crystal's value may be far higher for a field along that vibration's dipole.", "The lowest optical vibration's kinetic energy is 95% V, and the highest one's 100% O.", "The structure's symmetry forbids piezoelectricity.", "For comparison, the crystal was relaxed again and calculated wholly in PBEsol, with a U of 6.2 eV on Ni and 2.4 eV on V. Its volume there is 0.1% smaller. Its gap on the k-mesh is then 1.63 eV. That gives a mean electronic permittivity of 9.61 and no firm static one, with the lowest vibration at 282i cm⁻¹. That relaxation, and any run in PBEsol with phonons or Berry phases, count in this record's times, but not in its values.", "The remaining notes are on the crystal's structure and ground state.", "Another structure of this formula, a measured one (COD 2002496) in space group P-1, lies 90 meV per atom below the crystal."]}, "run_times": {"this_property": ["r²SCAN+U finite-difference Γ-point phonons with their ground state (18 atoms, 108 k-points, spin-polarised): 1.7 min on 16 vCPUs (AMD EPYC).", "r²SCAN+U single point with Berry-phase polarisation (18 atoms, 144 k-points, spin-polarised): 11 s on 4 vCPUs (AMD EPYC).", "r²SCAN+U single point with Berry-phase polarisation, 6 runs (18 atoms, 144 k-points, spin-polarised): 12 to 17 s each on 16 vCPUs (AMD EPYC), summing to 89 s.", "HSE06 single point (18 atoms, 32 k-points, spin-polarised): 14 s on 16 vCPUs (AMD EPYC).", "HSE06 DFPT permittivity and Born charges with their ground state (18 atoms, 32 k-points, further k-points of its own for the field's response, spin-polarised): 3.5 min on 16 vCPUs (AMD EPYC).", "PBEsol+U single point, 2 runs (18 atoms, spin-polarised): 7 s (75 k-points) and 13 s (320 k-points) on 4 vCPUs (Intel Xeon).", "PBEsol+U relaxation (18 atoms, 75 k-points, spin-polarised, 5 steps): 10 s on 4 vCPUs (Intel Xeon).", "PBEsol+U single point with band energies, 2 runs (18 atoms, 320 k-points, spin-polarised): 14 s (bands at 70 k-points) and 14 s (bands at 41 k-points) on 16 vCPUs (Intel Xeon).", "PBEsol+U DFPT Γ-point phonons, permittivity and Born charges with their ground state (18 atoms, 108 k-points, further k-points of its own for the field's response, spin-polarised): 54 s on 16 vCPUs (AMD EPYC).", "Together these used 2.3 vCPU-hours."]}}